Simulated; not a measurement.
{"formula": "Ba2Fe3HP6O22", "space_group": "P-1", "property": "Bader charges", "method": {"name": "r²SCAN+U (U = 2.5 eV on Fe), with Bader's analysis of the density", "program": "our DFT code", "known_error": "In our tests on over 100 crystals, our DFT code's and VASP's mean charges of an element differed by 0.01 e in the median, and by about 0.3 e at most, in perchlorates, where our DFT code's match a calculation with all the electrons."}, "notes": ["Sites are numbered by element in the order of the structure's list, and are given only where an element's atoms differ by 0.05 e or more.", "A Bader charge is not an oxidation state: in a salt it's usually smaller, and in an alloy it also counts how the atoms share the space.", "Our own script averages the atoms' charges, and gives any maximum of the density on a bond between two like atoms of a non-metal or metalloid to those atoms.", "The remaining notes are on the crystal's structure and ground state.", "In our tests on oxides, the gap in r²SCAN with a U missed measured ones by 0.5 eV on average, and was about as often too wide as too narrow.", "r²SCAN+U can choose the wrong magnetic order, or give one to a crystal that really has none."], "structure": {"cell": {"a": 4.866, "b": 7.919, "c": 11.316, "alpha": 89.01, "beta": 89.5, "gamma": 87.13}, "sites": [["Ba", "2i", 0.2665, 0.9962, 0.3245], ["Fe", "1a", 0, 0, 0], ["Fe", "2i", 0.276, 0.5065, 0.2949], ["H", "1h", 0.5, 0.5, 0.5], ["P", "2i", 0.1839, 0.7033, 0.5506], ["P", "2i", 0.238, 0.3018, 0.8439], ["P", "2i", 0.4759, 0.2416, 0.0766], ["O", "2i", 0.0235, 0.4368, 0.8098], ["O", "2i", 0.0801, 0.32, 0.3777], ["O", "2i", 0.1301, 0.1232, 0.8491], ["O", "2i", 0.1406, 0.6794, 0.417], ["O", "2i", 0.2287, 0.7967, 0.9589], ["O", "2i", 0.2732, 0.8831, 0.5702], ["O", "2i", 0.3118, 0.0822, 0.0927], ["O", "2i", 0.3272, 0.3524, 0.9741], ["O", "2i", 0.4067, 0.5631, 0.5871], ["O", "2i", 0.4552, 0.3418, 0.1889], ["O", "2i", 0.4944, 0.3007, 0.7651]], "relaxed_in": "r²SCAN+U (U = 2.5 eV on Fe)", "starting_structure": "a calculated one from the Materials Project"}, "values": {"mean_charges_e": {"Ba": 1.71, "Fe": 2.07, "H": 0.66, "P": 3.89, "O": -1.53}, "charges_of_unlike_sites_e": {"O1": -1.49, "O2": -1.53, "O3": -1.53, "O4": -1.53, "O5": -1.5, "O6": -1.58, "O7": -1.53, "O8": -1.6, "O9": -1.49, "O10": -1.51, "O11": -1.53}, "mean_basin_volumes_Å3": {"Ba": 25.3, "Fe": 7.4, "H": 1.0, "P": 2.8, "O": 15.6}}, "ground_state": {"method": "r²SCAN+U", "program": "our DFT code", "energy_above_hull_meV_per_atom": 0, "magnetic_order": "antiferromagnetic"}, "run_times": {"this_property": ["Our DFT code, r²SCAN+U single point with Bader charges (68 atoms, 48 k-points, spin-polarised): 2.9 min on 16 vCPUs (AMD EPYC)."]}}